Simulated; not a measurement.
{"material": "amorphous La₀.₆Lu₀.₄O₁.₅ on monolayer MoS₂", "family": "amorphous insulators on monolayer channels", "design": {"channel": "MoS2", "host": "La", "guest": "Lu", "share": 0.4, "nitrogen": 0}, "what": "one periodic stack of partly crystallised La₀.₆Lu₀.₄O₁.₅ and monolayer MoS₂, with two interfaces", "formula": "La24Lu16Mo12H8O64S24", "method": "A stack is periodic, with one perfect trigonal prismatic sheet of 12 formula units between the two faces of a film of the insulator. The film was melted and quenched alone by the learned potential PET-MAD, with every mass set to 25 u, and four hydrogens on each face, which extra anions balance (two H₂O in an oxide). Restraints kept it within 21 Å, the anions apart, and each hydrogen on an anion near its face. That potential, with D3's dispersion, laid the sheet on the film and set the stack's height. Then r²SCAN+rVV10 relaxed its atoms for up to about eight steps at Γ, and r²SCAN at one other k-point lined up the sheet and the film's middle by the potentials at their atoms. The insulator's edges are medians over 6 cells of the glass alone, which PET-MAD quenched and r²SCAN relaxed. They are from PBE0 with 1/ε∞ of exact exchange, in one snapshot of PET-MAD's zero-point and 300 K vibrations. The sheet is cut from the 2H crystal, as r²SCAN+rVV10 relaxes that. Its edges are the free sheet's in HSE06, each moved as spin–orbit coupling moves r²SCAN's. The code is our DFT code, but for the crystal, the spin–orbit shifts and the glass's ε∞, which are VASP's.", "check_against_measurements": {"summary": "This method failed its check, against 20 barriers for holes by photoemission on MoS₂ and WS₂ of one or more layers. A change of insulator was 1.31 eV off (root mean square), where 0.5 was allowed and predicting no change gives 1.28. The values were 1.0 eV off, and the worst, one each of TiO₂ and ZnO, 2.5 eV. Three changes of channel on silica were 0.95 eV off, against 0.57. Six conduction edges by internal photoemission were from 0.4 eV too low to 1.4 eV too high. These figures are from before hydrogen was tethered to the anions in the melt. The channel's gap, which the barrier for electrons subtracts, is unchecked, as are the density, the permittivity and the bonds.", "properties": {}}, "caveats": ["The barriers rest on the dipoles of the film's faces, which the potential and the assumed amount of hydrogen set, and the standard errors leave that out. The potential feels no long-range field, and nothing keeps a film unpolarised. So a stack's barriers are for the film's middle, between faces whose own can differ by 2 eV. An insulator that is grown on a sheet may meet it quite differently, and its screening of the sheet's gap isn't included.", "A stack has a gap if r²SCAN gives it over 0.3 eV at its one k-point. The others are averaged in, and the mean is unsound if they are the majority.", "By our own rule, a cell is partly crystallised if its cations' strongest Bragg peak is over half a perfect crystal's. Glassy ones have 0.15 to 0.4 of it, and some lie between.", "The hybrid's gaps of these glasses can miss those of real films by about 2 eV either way. Silica's is 9.9 eV against a measured 8.9 (Afanas'ev and Stesmans, 2000).", "The quick quench leaves defects in some films, such as molecules of water, or silicon with under four anions."], "this_stack": {"electron_barrier_ev": 3.702, "hole_barrier_ev": -0.545, "r2scan_gap_at_one_k_point_ev": 0.544}, "mean_of_all_stacks": {"electron_barrier_ev": 3.672, "hole_barrier_ev": -0.515, "percent_with_a_gap": 87.5}, "partly_crystallised": true, "strongest_bragg_peak_of_the_cations": 0.605, "closest_pair_across_without_hydrogen": {"atoms": "S–O", "angstrom": 2.64}, "hydrogens_on_no_anion": 0, "oxygens_with_two_or_more_hydrogens": 0, "quench_ps": 15.0, "structure_from_learned_potential": {"lattice_angstrom": [[11.0, 0.0, 0.0], [-5.5, 9.526, 0.0], [0.0, 0.0, 23.618]], "sites_fractional": [["Mo", 0.1658, 0.6586, 0.0581], ["S", 0.8361, 0.3293, 0.9933], ["S", 0.8336, 0.325, 0.1236], ["Mo", 0.3316, 0.9903, 0.0549], ["S", 0.0006, 0.6577, 0.9918], ["S", 0.0006, 0.6601, 0.1245], ["Mo", 0.1689, 0.1579, 0.0554], ["S", 0.8342, 0.825, 0.9915], ["S", 0.8332, 0.825, 0.1226], ["Mo", 0.3344, 0.4924, 0.0564], ["S", 0.9989, 0.1571, 0.9918], ["S", 0.0016, 0.1552, 0.1209], ["Mo", 0.5013, 0.8251, 0.056], ["S", 0.1635, 0.4919, 0.9937], ["S", 0.1684, 0.4916, 0.1239], ["Mo", 0.4993, 0.3256, 0.0555], ["S", 0.1652, 0.99, 0.9894], ["S", 0.1678, 0.9927, 0.1219], ["Mo", 0.6667, 0.6588, 0.0568], ["S", 0.3336, 0.326, 0.9891], ["S", 0.3336, 0.3254, 0.1215], ["Mo", 0.8314, 0.9895, 0.0567], ["S", 0.5014, 0.6591, 0.9902], ["S", 0.5007, 0.6597, 0.1224], ["Mo", 0.6666, 0.158, 0.0568], ["S", 0.3323, 0.822, 0.9904], ["S", 0.3361, 0.8271, 0.1216], ["Mo", 0.8351, 0.4943, 0.0584], ["S", 0.5007, 0.159, 0.9896], ["S", 0.4964, 0.1564, 0.1205], ["Mo", 0.0007, 0.8247, 0.0569], ["S", 0.6694, 0.4932, 0.9908], ["S", 0.6643, 0.4909, 0.1228], ["Mo", 0.0003, 0.3247, 0.0584], ["S", 0.667, 0.9917, 0.9908], ["S", 0.6663, 0.9919, 0.1222], ["O", 0.2037, 0.0421, 0.7217], ["O", 0.6552, 0.5362, 0.4146], ["La", 0.6717, 0.3305, 0.8104], ["O", 0.6391, 0.7562, 0.6486], ["La", 0.4391, 0.8983, 0.5912], ["O", 0.3305, 0.5605, 0.3549], ["Lu", 0.7787, 0.9529, 0.6096], ["O", 0.4557, 0.8213, 0.7426], ["O", 0.4392, 0.8575, 0.333], ["O", 0.6237, 0.9114, 0.8487], ["La", 0.4881, 0.0409, 0.3956], ["La", 0.4098, 0.435, 0.425], ["O", 0.7277, 0.6464, 0.5395], ["O", 0.0485, 0.581, 0.5267], ["La", 0.5395, 0.0147, 0.2501], ["O", 0.9653, 0.21, 0.2462], ["O", 0.222, 0.5467, 0.7714], ["Lu", 0.228, 0.7035, 0.3554], ["La", 0.6346, 0.6035, 0.7234], ["Lu", 0.0887, 0.6411, 0.6165], ["Lu", 0.5374, 0.3365, 0.2647], ["O", 0.9732, 0.7068, 0.6731], ["O", 0.5604, 0.4069, 0.6479], ["Lu", 0.3548, 0.2704, 0.6894], ["O", 0.1968, 0.8603, 0.5718], ["Lu", 0.5295, 0.7257, 0.3154], ["O", 0.6724, 0.2931, 0.5629], ["Lu", 0.3531, 0.9635, 0.7297], ["O", 0.9111, 0.1945, 0.5758], ["O", 0.4853, 0.3751, 0.5079], ["La", 0.0609, 0.161, 0.5135], ["O", 0.4141, 0.1029, 0.6459], ["La", 0.3672, 0.7417, 0.834], ["La", 0.7405, 0.4737, 0.4937], ["Lu", 0.2383, 0.0557, 0.2962], ["La", 0.8431, 0.0377, 0.3274], ["La", 0.0754, 0.9313, 0.6362], ["O", 0.6491, 0.2485, 0.2266], ["O", 0.4638, 0.3451, 0.7703], ["La", 0.1259, 0.802, 0.4782], ["O", 0.0074, 0.9418, 0.3193], ["La", 0.5158, 0.5594, 0.584], ["La", 0.7322, 0.8052, 0.4715], ["O", 0.8967, 0.192, 0.7856], ["Lu", 0.0917, 0.018, 0.4027], ["O", 0.0086, 0.5826, 0.3893], ["La", 0.7199, 0.7464, 0.8568], ["La", 0.6651, 0.2681, 0.6601], ["Lu", 0.3152, 0.4156, 0.7989], ["La", 0.0352, 0.0663, 0.7777], ["Lu", 0.9913, 0.3932, 0.4215], ["O", 0.207, 0.0732, 0.4829], ["O", 0.499, 0.5381, 0.2649], ["O", 0.9263, 0.0547, 0.4335], ["La", 0.208, 0.3633, 0.2903], ["O", 0.8219, 0.4117, 0.7315], ["O", 0.4045, 0.5008, 0.6889], ["Lu", 0.2634, 0.5955, 0.5042], ["O", 0.6567, 0.8936, 0.2607], ["O", 0.9409, 0.9457, 0.5622], ["O", 0.7907, 0.8472, 0.7707], ["O", 0.2637, 0.5099, 0.8787], ["La", 0.9962, 0.313, 0.8795], ["O", 0.9705, 0.4765, 0.8286], ["O", 0.6944, 0.1296, 0.3287], ["O", 0.9331, 0.0519, 0.6778], ["O", 0.1613, 0.3929, 0.4693], ["O", 0.084, 0.4657, 0.6637], ["Lu", 0.0042, 0.3959, 0.7503], ["Lu", 0.3198, 0.6337, 0.6923], ["O", 0.1415, 0.2401, 0.8446], ["O", 0.2313, 0.9247, 0.3786], ["O", 0.6478, 0.0404, 0.6427], ["O", 0.4578, 0.1579, 0.3198], ["O", 0.7438, 0.4809, 0.2968], ["O", 0.7874, 0.2809, 0.4536], ["La", 0.3949, 0.1682, 0.5497], ["O", 0.2633, 0.7924, 0.669], ["O", 0.2315, 0.2202, 0.3631], ["O", 0.1275, 0.5644, 0.2744], ["O", 0.2717, 0.9058, 0.2481], ["O", 0.3222, 0.646, 0.5919], ["Lu", 0.7224, 0.153, 0.5246], ["O", 0.7295, 0.1963, 0.8791], ["O", 0.757, 0.5796, 0.8093], ["La", 0.8578, 0.3582, 0.2798], ["O", 0.1692, 0.2844, 0.7271], ["O", 0.2309, 0.8314, 0.8003], ["O", 0.5098, 0.6215, 0.8099], ["O", 0.9977, 0.3082, 0.3455], ["La", 0.993, 0.6833, 0.7789], ["O", 0.6593, 0.9302, 0.5336], ["O", 0.4911, 0.0463, 0.5032], ["O", 0.937, 0.8003, 0.4362], ["O", 0.9841, 0.8603, 0.8466], ["O", 0.5682, 0.1282, 0.7523], ["O", 0.2903, 0.7459, 0.4446], ["O", 0.464, 0.6164, 0.4893], ["O", 0.6985, 0.798, 0.3695], ["O", 0.3104, 0.2401, 0.2479], ["La", 0.8424, 0.6771, 0.3514], ["La", 0.6904, 0.9883, 0.7431], ["Lu", 0.0661, 0.2602, 0.6456], ["O", 0.2179, 0.2214, 0.6069], ["H", 0.2186, 0.867, 0.214], ["H", 0.9575, 0.1701, 0.2092], ["H", 0.5235, 0.5693, 0.2262], ["H", 0.1542, 0.618, 0.2399], ["H", 0.6834, 0.1785, 0.9153], ["H", 0.0537, 0.883, 0.8755], ["H", 0.308, 0.4996, 0.9119], ["H", 0.6592, 0.0051, 0.865]]}, "structure_after_r2scan": {"lattice_angstrom": [[11.0, 0.0, 0.0], [-5.5, 9.526, 0.0], [0.0, 0.0, 23.618]], "sites_fractional": [["Mo", 0.1688, 0.6568, 0.0604], ["S", 0.8382, 0.3274, 0.996], ["S", 0.835, 0.3224, 0.1277], ["Mo", 0.335, 0.9897, 0.0576], ["S", 0.002, 0.6564, 0.9943], ["S", 0.0044, 0.6595, 0.1274], ["Mo", 0.1722, 0.1578, 0.0584], ["S", 0.8362, 0.8237, 0.9938], ["S", 0.836, 0.8236, 0.1264], ["Mo", 0.3367, 0.4902, 0.0584], ["S", 0.0022, 0.1567, 0.994], ["S", 0.0058, 0.1551, 0.1247], ["Mo", 0.5037, 0.8247, 0.0588], ["S", 0.166, 0.4895, 0.9952], ["S", 0.1713, 0.4902, 0.1266], ["Mo", 0.5018, 0.3236, 0.0591], ["S", 0.1681, 0.9894, 0.9921], ["S", 0.1716, 0.9922, 0.1253], ["Mo", 0.6696, 0.6572, 0.0598], ["S", 0.3372, 0.3244, 0.9917], ["S", 0.336, 0.3246, 0.1248], ["Mo", 0.8353, 0.9896, 0.0599], ["S", 0.5047, 0.6581, 0.9925], ["S", 0.5024, 0.6579, 0.1249], ["Mo", 0.6696, 0.1578, 0.06], ["S", 0.3348, 0.8209, 0.9925], ["S", 0.3379, 0.8254, 0.1249], ["Mo", 0.8371, 0.4914, 0.0619], ["S", 0.5035, 0.1579, 0.9926], ["S", 0.4991, 0.1545, 0.1245], ["Mo", 0.0032, 0.8243, 0.0598], ["S", 0.6718, 0.4909, 0.9941], ["S", 0.6668, 0.4891, 0.1268], ["Mo", 0.0024, 0.3236, 0.0613], ["S", 0.6706, 0.9921, 0.9935], ["S", 0.6691, 0.9908, 0.1258], ["O", 0.2094, 0.0481, 0.7232], ["O", 0.6539, 0.5372, 0.4199], ["La", 0.6769, 0.3354, 0.8086], ["O", 0.6043, 0.76, 0.6541], ["La", 0.4518, 0.9039, 0.5908], ["O", 0.3394, 0.5344, 0.3533], ["Lu", 0.7783, 0.9482, 0.6102], ["O", 0.4685, 0.8425, 0.749], ["O", 0.4299, 0.8511, 0.3364], ["O", 0.6274, 0.912, 0.8567], ["La", 0.48, 0.0516, 0.3913], ["La", 0.4055, 0.4289, 0.4268], ["O", 0.7182, 0.6545, 0.5455], ["O", 0.0428, 0.5914, 0.5318], ["La", 0.5329, 0.0144, 0.251], ["O", 0.9438, 0.2066, 0.2464], ["O", 0.2375, 0.5629, 0.7652], ["Lu", 0.2022, 0.7212, 0.3414], ["La", 0.645, 0.6027, 0.7224], ["Lu", 0.101, 0.6393, 0.6202], ["Lu", 0.5233, 0.3337, 0.257], ["O", 0.9872, 0.7141, 0.6753], ["O", 0.5719, 0.4139, 0.6478], ["Lu", 0.3626, 0.2718, 0.6883], ["O", 0.2203, 0.8789, 0.5699], ["Lu", 0.5169, 0.718, 0.3158], ["O", 0.6663, 0.2796, 0.5596], ["Lu", 0.3639, 0.9733, 0.7309], ["O", 0.9051, 0.1839, 0.5741], ["O", 0.4872, 0.3805, 0.5122], ["La", 0.0579, 0.1571, 0.5126], ["O", 0.4202, 0.1122, 0.6467], ["La", 0.37, 0.746, 0.8349], ["La", 0.7467, 0.4843, 0.5002], ["Lu", 0.22, 0.0513, 0.29], ["La", 0.8359, 0.037, 0.3293], ["La", 0.0922, 0.9372, 0.6361], ["O", 0.6428, 0.2524, 0.2195], ["O", 0.4708, 0.3497, 0.7701], ["La", 0.1286, 0.8076, 0.4809], ["O", 0.9939, 0.9343, 0.3169], ["La", 0.5022, 0.5512, 0.5841], ["La", 0.7237, 0.7994, 0.4708], ["O", 0.9038, 0.2037, 0.789], ["Lu", 0.0836, 0.0105, 0.4008], ["O", 0.9746, 0.5623, 0.3589], ["La", 0.7274, 0.7526, 0.855], ["La", 0.6792, 0.2751, 0.6586], ["Lu", 0.3231, 0.4247, 0.7937], ["La", 0.0428, 0.0722, 0.7773], ["Lu", 0.013, 0.4269, 0.4174], ["O", 0.2128, 0.0805, 0.4775], ["O", 0.4871, 0.5369, 0.2564], ["O", 0.9164, 0.0433, 0.4327], ["La", 0.1997, 0.3606, 0.2903], ["O", 0.831, 0.4231, 0.7332], ["O", 0.4075, 0.4961, 0.6923], ["Lu", 0.254, 0.589, 0.5041], ["O", 0.6424, 0.889, 0.2586], ["O", 0.9491, 0.9457, 0.5656], ["O", 0.7988, 0.8499, 0.7702], ["O", 0.2719, 0.5163, 0.8807], ["La", 0.0013, 0.3185, 0.8778], ["O", 0.9932, 0.4904, 0.8295], ["O", 0.6836, 0.1318, 0.3277], ["O", 0.9297, 0.0517, 0.6797], ["O", 0.1606, 0.3889, 0.4714], ["O", 0.0563, 0.4451, 0.6585], ["Lu", 0.0183, 0.4049, 0.7481], ["Lu", 0.369, 0.6667, 0.6923], ["O", 0.1523, 0.2513, 0.8446], ["O", 0.2225, 0.918, 0.3768], ["O", 0.6536, 0.0436, 0.6455], ["O", 0.4426, 0.1503, 0.3088], ["O", 0.7152, 0.4718, 0.2952], ["O", 0.8134, 0.3122, 0.4544], ["La", 0.4002, 0.1658, 0.5479], ["O", 0.2789, 0.8017, 0.6705], ["O", 0.2214, 0.2039, 0.3552], ["O", 0.1368, 0.5591, 0.2668], ["O", 0.2435, 0.8715, 0.2565], ["O", 0.3158, 0.6445, 0.5933], ["Lu", 0.7306, 0.1563, 0.5172], ["O", 0.7294, 0.2036, 0.8825], ["O", 0.7629, 0.5843, 0.8113], ["La", 0.8537, 0.367, 0.2868], ["O", 0.167, 0.2888, 0.7261], ["O", 0.2391, 0.8431, 0.8032], ["O", 0.5169, 0.6276, 0.8074], ["O", 0.995, 0.3063, 0.3474], ["La", 0.0019, 0.6909, 0.7792], ["O", 0.6588, 0.9293, 0.5345], ["O", 0.4938, 0.0425, 0.4926], ["O", 0.9349, 0.7889, 0.4374], ["O", 0.9929, 0.8697, 0.8489], ["O", 0.5795, 0.14, 0.7506], ["O", 0.2031, 0.6639, 0.4304], ["O", 0.4559, 0.6198, 0.4878], ["O", 0.6893, 0.7955, 0.3681], ["O", 0.2906, 0.227, 0.2368], ["La", 0.825, 0.6689, 0.3502], ["La", 0.702, 0.9998, 0.744], ["Lu", 0.0645, 0.2552, 0.6442], ["O", 0.2248, 0.2267, 0.6057], ["H", 0.1892, 0.8197, 0.2241], ["H", 0.9245, 0.1565, 0.2111], ["H", 0.5253, 0.5831, 0.2207], ["H", 0.1697, 0.5976, 0.2296], ["H", 0.6701, 0.1803, 0.9154], ["H", 0.0762, 0.8981, 0.8712], ["H", 0.3189, 0.4851, 0.9063], ["H", 0.6624, 0.0093, 0.8684]]}, "definitions": "The barrier for holes is the channel's valence edge less the insulator's, and that for electrons is the insulator's conduction edge less the channel's. By our own rule, the glass's valence edge passes over one filled level for every 20 anions, which in oxides usually puts it 0.2 to 0.7 eV under the highest, and with nitrogen can put it further. Its conduction edge passes over up to as many empty levels that are spread over fewer than ten atoms.", "run_times": ["r²SCAN and HSE06 on the channel in our DFT code, 2 runs (3 to 12 atoms): 8 to 30 s each on 16 vCPUs (AMD EPYC, Intel Xeon).", "melt, quench and vibrations of the glass with PET-MAD, 6 runs (95 atoms): 1,756 to 2,484 s each on 4 vCPUs (AMD EPYC).", "r²SCAN relaxation of the glass in our DFT code, 6 runs (95 atoms): 167 to 783 s each on 16 vCPUs (AMD EPYC).", "levels of the glass in our DFT code, once with HSE06 and twice with dielectric-dependent PBE0, 6 runs (95 atoms): 409 to 747 s each on 16 vCPUs (AMD EPYC, Intel Xeon).", "melt and quench of the film with PET-MAD, 16 runs (112 atoms): 1,248 to 2,432 s each on 4 vCPUs (AMD EPYC).", "relaxation of the sheet on the film with PET-MAD and D3, 16 runs (148 atoms): 366 to 640 s each on 4 vCPUs (AMD EPYC).", "r²SCAN+rVV10 relaxation of the stack in our DFT code, 16 runs (148 atoms): 103 to 236 s each on 16 vCPUs (AMD EPYC, Intel Xeon)."]}